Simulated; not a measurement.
{"formula": "As3P", "space_group": "Pmm2", "property": "Bader charges", "method": {"name": "r²SCAN, with Bader's analysis of the density", "program": "our DFT code", "known_error": "In our tests on over 100 crystals, our DFT code's and VASP's mean charges of an element differed by 0.01 e in the median, and by about 0.3 e at most, in perchlorates, where our DFT code's match a calculation with all the electrons."}, "notes": ["Sites are numbered by element in the order of the structure's list, and are given only where an element's atoms differ by 0.05 e or more.", "A Bader charge is not an oxidation state: in a salt it's usually smaller, and in an alloy it also counts how the atoms share the space.", "Our own script averages the atoms' charges, and gives any maximum of the density on a bond between two like atoms of a non-metal or metalloid to those atoms.", "Electrons between the atoms, as in an electride, count as an atom's unless the density has a maximum there."], "values": {"mean_charges_e": {"As": 0.07, "P": -0.22}, "charges_of_unlike_sites_e": {"As1": 0.0, "As2": 0.15, "As3": 0.07}, "mean_basin_volumes_Å3": {"As": 20.9, "P": 20.8}}, "structure": {"cell": {"a": 3.592, "b": 5.419, "c": 4.285}, "sites": [["As", "1a", 0, 0, 0], ["As", "1b", 0, 0.5, 0.1323], ["As", "1c", 0.5, 0, 0.611], ["P", "1d", 0.5, 0.5, 0.4958]], "relaxed_in": "r²SCAN", "starting_structure": "a calculated one from the Alexandria database"}, "ground_state": {"method": "r²SCAN", "program": "our DFT code", "energy_above_hull_meV_per_atom": 82, "magnetic_order": "none"}, "run_times": {"this_property": ["Our DFT code, r²SCAN single point with Bader charges (4 atoms, 2,520 k-points): 26 s on 4 vCPUs (AMD EPYC)."]}}